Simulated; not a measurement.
{"material": "amorphous Nb₀.₉Al₀.₁O₂.₄ on 4H-SiC", "family": "amorphous insulators on GaN and silicon carbide", "design": {"channel": "4H-SiC", "host": "Nb", "guest": "Al", "share": 0.1, "nitrogen": 0}, "what": "one cell of amorphous Nb₀.₉Al₀.₁O₂.₄", "formula": "Al3Nb27O72", "method": "Quenched from the melt with the learned potential PET-MAD, which also gave the vibrations, and relaxed with its cell in r²SCAN (our DFT code). The gap with vibrations is from one snapshot, so its difference from the gap at rest is noisy. A gap is at Γ. It passes over one filled level for every 20 anions, and up to as many empty ones that are spread over fewer than ten atoms. Our DFT code is version 0.2.0, and VASP is version 6.6.1, in our patched build r10. PET-MAD gives forces in two ways, as the gradient of its energy and by a quicker direct prediction, which needn't agree with it. This cell was quenched with the gradient, and the glasses in the method's own check against measurements with the direct forces. The optical permittivity is from r²SCAN in VASP.", "check_against_measurements": {"summary": "Barriers for holes were compared with 18 photoemission values from three groups, mostly of simple oxides on GaN. A change of insulator within one group's values was 0.63 eV off, against 1.03 eV for predicting no change, but among the metal oxides alone it was hardly better than predicting no change. Barriers for electrons failed the same check (1.6 eV off, no better than no change), and oxynitrides, the interface's own dipole and the other properties are unchecked.", "properties": {"barrier for holes": {"bar": "missed, with an error in a change of 0.63 eV, where 0.5 was allowed and predicting no change gives 1.03", "least_change_taken_as_resolved": "0.65 eV"}}, "failed": {"barrier for electrons": "an error in a change of 1.63 eV, against a bar of 0.50 and 1.60 for predicting no change"}}, "known_limit": "Against 12 measured cases on GaN and SiC, ten of this method's conduction edges were within about 0.8 eV, as often high as low. MgO's was about 3 eV too low, and that of an oxide of Al and Ti 1.5 eV too high. So a change in the barrier for electrons between insulators was no better than predicting none.", "caveats": ["By our own rule, a cell is partly crystallised if its cations' strongest Bragg peak is over half a perfect crystal's. Glassy ones have 0.15 to 0.4 of it, and some lie between.", "The hybrid's gaps of these glasses can miss those of real films by about 2 eV either way. Silica's is 9.9 eV against a measured 8.9 (Afanas'ev and Stesmans, 2000), and MgO's barriers on GaN are 2.3 eV for holes and 0.1 for electrons, against a measured 1.2 and 2.8 (Supardan and colleagues, 2019)."], "quench_ps": 14.1, "partly_crystallised": false, "density_g_cm3": 3.877, "optical_permittivity_zz": 3.981, "gap_ev": {"r2scan": 3.549, "hse06": 4.577, "dielectric_dependent_pbe0": 5.351, "dielectric_dependent_pbe0_with_vibrations": 4.908}, "cations": {"Al": {"anions_around": 5.0, "median_bond_angstrom": 1.824}, "Nb": {"anions_around": 5.407, "median_bond_angstrom": 1.946}}, "largest_force_left_ev_angstrom": 0.058, "structure_from_learned_potential": {"lattice_angstrom": [[11.823, 0.0, 0.0], [0.0, 11.823, 0.0], [0.0, 0.0, 11.823]], "sites_fractional": [["O", 0.1942, 0.1305, 0.844], ["O", 0.9708, 0.4639, 0.7682], ["O", 0.6314, 0.1576, 0.7744], ["O", 0.1468, 0.612, 0.766], ["Nb", 0.2606, 0.2486, 0.5744], ["Nb", 0.5219, 0.2022, 0.4041], ["O", 0.1417, 0.2932, 0.4523], ["Nb", 0.9331, 0.113, 0.7394], ["O", 0.4654, 0.7455, 0.7216], ["O", 0.3029, 0.9657, 0.2736], ["Nb", 0.0717, 0.5862, 0.4193], ["O", 0.4473, 0.8402, 0.1462], ["O", 0.5167, 0.5045, 0.7268], ["O", 0.9891, 0.7824, 0.6867], ["O", 0.4035, 0.823, 0.9246], ["Nb", 0.1505, 0.4526, 0.7845], ["Nb", 0.4417, 0.8979, 0.7895], ["Nb", 0.1079, 0.7674, 0.7682], ["O", 0.3779, 0.2248, 0.4618], ["Nb", 0.1223, 0.2117, 0.9583], ["O", 0.6244, 0.7272, 0.1005], ["O", 0.8049, 0.0794, 0.61], ["O", 0.7463, 0.1295, 0.3655], ["Al", 0.0216, 0.3335, 0.5428], ["O", 0.7924, 0.2843, 0.1994], ["O", 0.0053, 0.4867, 0.5159], ["O", 0.3594, 0.0379, 0.7795], ["O", 0.123, 0.3714, 0.9223], ["O", 0.6599, 0.302, 0.4651], ["O", 0.201, 0.4923, 0.354], ["O", 0.7669, 0.4662, 0.339], ["O", 0.0633, 0.9737, 0.2943], ["O", 0.2019, 0.6425, 0.4982], ["Nb", 0.3364, 0.5515, 0.4666], ["O", 0.5003, 0.078, 0.3135], ["O", 0.8093, 0.0496, 0.839], ["O", 0.768, 0.341, 0.675], ["O", 0.0763, 0.7812, 0.929], ["O", 0.2133, 0.1058, 0.6014], ["O", 0.0678, 0.3381, 0.2031], ["O", 0.2251, 0.8748, 0.7374], ["Nb", 0.1738, 0.0416, 0.2063], ["Nb", 0.4562, 0.4366, 0.2019], ["Al", 0.206, 0.0258, 0.7308], ["O", 0.913, 0.2975, 0.4378], ["O", 0.5972, 0.1138, 0.5285], ["O", 0.698, 0.1872, 0.0075], ["Nb", 0.7505, 0.0125, 0.4776], ["O", 0.5473, 0.6595, 0.911], ["Nb", 0.8208, 0.4429, 0.7843], ["Nb", 0.3838, 0.178, 0.8873], ["O", 0.4519, 0.5686, 0.1094], ["O", 0.2873, 0.2191, 0.0067], ["O", 0.2865, 0.6982, 0.0613], ["O", 0.5306, 0.3113, 0.2889], ["O", 0.0907, 0.1274, 0.0903], ["O", 0.6341, 0.9119, 0.259], ["O", 0.8693, 0.9249, 0.4097], ["Nb", 0.5874, 0.6329, 0.7575], ["Nb", 0.7163, 0.8463, 0.1496], ["O", 0.4962, 0.0931, 0.952], ["O", 0.7914, 0.3724, 0.9195], ["O", 0.8058, 0.4913, 0.1033], ["Al", 0.4275, 0.3819, 0.7386], ["O", 0.8732, 0.9008, 0.1714], ["O", 0.141, 0.3589, 0.6522], ["O", 0.4525, 0.9183, 0.6168], ["O", 0.5842, 0.3891, 0.0937], ["Nb", 0.6691, 0.0575, 0.9102], ["O", 0.9726, 0.2281, 0.6418], ["O", 0.436, 0.6551, 0.5237], ["O", 0.3396, 0.4299, 0.5585], ["O", 0.4641, 0.3092, 0.8679], ["O", 0.3364, 0.2547, 0.7114], ["O", 0.316, 0.3743, 0.1891], ["O", 0.2065, 0.9389, 0.0767], ["Nb", 0.65, 0.2282, 0.6396], ["O", 0.5882, 0.9355, 0.8189], ["O", 0.0473, 0.013, 0.7293], ["Nb", 0.7242, 0.3335, 0.0648], ["O", 0.0704, 0.7679, 0.1872], ["Nb", 0.1627, 0.7897, 0.0632], ["O", 0.433, 0.5164, 0.3362], ["O", 0.9827, 0.189, 0.8755], ["O", 0.997, 0.7276, 0.4015], ["O", 0.3026, 0.4539, 0.791], ["O", 0.2254, 0.1747, 0.2718], ["Nb", 0.8414, 0.5584, 0.2367], ["Nb", 0.782, 0.2961, 0.3627], ["Nb", 0.9555, 0.849, 0.2961], ["Nb", 0.5239, 0.7961, 0.5555], ["O", 0.9921, 0.5435, 0.2752], ["Nb", 0.1838, 0.3332, 0.2887], ["O", 0.6519, 0.8937, 0.5018], ["O", 0.7435, 0.5797, 0.7872], ["O", 0.8127, 0.7168, 0.2436], ["O", 0.4621, 0.8248, 0.3973], ["O", 0.527, 0.3136, 0.6406], ["Nb", 0.4562, 0.9215, 0.2795], ["O", 0.6947, 0.9432, 0.025], ["Nb", 0.4654, 0.7141, 0.0392], ["O", 0.6431, 0.7069, 0.6225]]}, "structure_after_r2scan": {"lattice_angstrom": [[11.587, 0.003, -0.204], [0.003, 11.714, 0.605], [-0.204, 0.605, 11.841]], "sites_fractional": [["O", 0.1905, 0.1338, 0.8405], ["O", 0.9629, 0.4464, 0.7304], ["O", 0.5763, 0.1692, 0.7967], ["O", 0.1156, 0.6177, 0.7385], ["Nb", 0.265, 0.2601, 0.5662], ["Nb", 0.5181, 0.1935, 0.4173], ["O", 0.133, 0.2981, 0.4329], ["Nb", 0.914, 0.1117, 0.7055], ["O", 0.464, 0.7248, 0.7351], ["O", 0.3321, 0.9705, 0.2148], ["Nb", 0.0678, 0.6055, 0.37], ["O", 0.5329, 0.8575, 0.1397], ["O", 0.5028, 0.5055, 0.8352], ["O", 0.9801, 0.8012, 0.8134], ["O", 0.4086, 0.7964, 0.9324], ["Nb", 0.1418, 0.457, 0.7532], ["Nb", 0.4317, 0.8863, 0.7824], ["Nb", 0.1187, 0.7528, 0.8151], ["O", 0.3692, 0.2453, 0.4405], ["Nb", 0.0963, 0.2097, 0.9344], ["O", 0.6626, 0.6954, 0.1467], ["O", 0.8127, 0.0421, 0.5936], ["O", 0.7042, 0.1424, 0.3916], ["Al", 0.0192, 0.3462, 0.5173], ["O", 0.7856, 0.2774, 0.2147], ["O", 0.0279, 0.4997, 0.485], ["O", 0.3566, 0.0332, 0.7926], ["O", 0.1302, 0.3696, 0.8986], ["O", 0.6441, 0.3128, 0.4911], ["O", 0.1989, 0.5043, 0.3077], ["O", 0.7177, 0.483, 0.31], ["O", 0.0919, 0.9667, 0.2646], ["O", 0.2153, 0.6671, 0.4269], ["Nb", 0.3412, 0.5652, 0.4256], ["O", 0.4902, 0.0665, 0.3416], ["O", 0.7874, 0.0635, 0.8208], ["O", 0.7696, 0.2811, 0.7048], ["O", 0.1556, 0.7009, 0.9711], ["O", 0.2202, 0.1122, 0.6039], ["O", 0.0647, 0.353, 0.1852], ["O", 0.2211, 0.8743, 0.7601], ["Nb", 0.1929, 0.0628, 0.168], ["Nb", 0.4708, 0.4291, 0.192], ["Al", 0.1978, 0.0292, 0.7358], ["O", 0.8861, 0.3352, 0.4284], ["O", 0.5465, 0.1351, 0.5709], ["O", 0.7038, 0.1782, 0.0076], ["Nb", 0.7509, 0.9938, 0.459], ["O", 0.6071, 0.6952, 0.9304], ["Nb", 0.8299, 0.3995, 0.7921], ["Nb", 0.3754, 0.1459, 0.9127], ["O", 0.4709, 0.5644, 0.0836], ["O", 0.2729, 0.1523, 0.0348], ["O", 0.3486, 0.7315, 0.1466], ["O", 0.5561, 0.3098, 0.2942], ["O", 0.0592, 0.1341, 0.0741], ["O", 0.662, 0.9321, 0.2859], ["O", 0.8827, 0.9356, 0.4005], ["Nb", 0.5953, 0.624, 0.7986], ["Nb", 0.7204, 0.8583, 0.1639], ["O", 0.4951, 0.0668, 0.9851], ["O", 0.8435, 0.3533, 0.9451], ["O", 0.7878, 0.4963, 0.0852], ["Al", 0.424, 0.3914, 0.7728], ["O", 0.8657, 0.9459, 0.1766], ["O", 0.138, 0.3537, 0.6361], ["O", 0.4352, 0.8999, 0.6167], ["O", 0.5866, 0.3717, 0.0811], ["Nb", 0.6632, 0.0581, 0.9114], ["O", 0.9656, 0.2268, 0.6067], ["O", 0.4437, 0.6401, 0.5228], ["O", 0.3138, 0.439, 0.5148], ["O", 0.4162, 0.2961, 0.8993], ["O", 0.359, 0.2725, 0.6913], ["O", 0.3298, 0.3673, 0.1797], ["O", 0.1831, 0.925, 0.0544], ["Nb", 0.6109, 0.252, 0.6602], ["O", 0.5722, 0.9386, 0.8194], ["O", 0.0396, 0.0214, 0.7232], ["Nb", 0.7336, 0.3209, 0.0688], ["O", 0.0893, 0.7486, 0.2131], ["Nb", 0.1985, 0.7749, 0.1005], ["O", 0.4455, 0.5206, 0.3105], ["O", 0.9681, 0.1993, 0.8421], ["O", 0.9869, 0.7362, 0.4026], ["O", 0.296, 0.4728, 0.7535], ["O", 0.2179, 0.1745, 0.2604], ["Nb", 0.7984, 0.5806, 0.2036], ["Nb", 0.7459, 0.3219, 0.3659], ["Nb", 0.9672, 0.8652, 0.2841], ["Nb", 0.5199, 0.7748, 0.5684], ["O", 0.9502, 0.5544, 0.2594], ["Nb", 0.1822, 0.3429, 0.2755], ["O", 0.644, 0.887, 0.512], ["O", 0.7359, 0.5243, 0.789], ["O", 0.844, 0.7475, 0.2243], ["O", 0.4629, 0.8198, 0.3922], ["O", 0.5411, 0.3859, 0.6758], ["Nb", 0.4784, 0.9245, 0.2741], ["O", 0.7082, 0.9266, 0.0139], ["Nb", 0.4983, 0.7213, 0.0554], ["O", 0.6434, 0.6929, 0.6449]]}, "run_times": ["r²SCAN and HSE06 on the channel's crystal in our DFT code (8 atoms): 8 s on 16 vCPUs (Intel Xeon).", "melt and quench of the insulator on the channel with PET-MAD, 10 runs (275 atoms): 995 to 2,035 s each on 16 vCPUs (AMD EPYC).", "r²SCAN relaxation of the stack in our DFT code, 10 runs (371 atoms): 245 to 726 s each on 16 vCPUs (AMD EPYC, Intel Xeon).", "melt, quench and vibrations of the glass with PET-MAD, on its energy's gradient, 6 runs (102 atoms): 2,949 to 3,103 s each on 4 vCPUs (AMD EPYC).", "r²SCAN relaxation of the glass in our DFT code, 6 runs (102 atoms): 189 to 676 s each on 16 vCPUs (AMD EPYC, Intel Xeon).", "levels of the glass in our DFT code, once with HSE06 and twice with dielectric-dependent PBE0, 6 runs (102 atoms): 336 to 571 s each on 16 vCPUs (AMD EPYC, Intel Xeon)."]}